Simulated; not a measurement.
{"kind": "the pinning of a ferroelectric domain wall by a point defect", "material": "Hf₀.₅Zr₀.₅O₂ (ordered, in planes that alternate along c)", "phase": "the polar orthorhombic phase (Pca2₁), with its long axis a, its polar and spacer layers of oxygen stacked along b, and its polar axis c. Its non-polar parent is taken as the cubic fluorite", "condition": "on its own relaxed lattice", "wall": "180° wall on (100), with the tetragonal pattern kept and the polar layers in register", "domains": "B is A under the operation (−a,b,−c) about a cation's site of the cubic fluorite. The tetragonal pattern is the oxygen columns' alternating shift along a.", "route": "As the wall moves, each oxygen stays within its own tetrahedron of cations.", "defect": "a proton bound to O, with a charge of +1", "site": "at (0.25, 0.25, 0.25) of the non-polar parent's cell. The oxygen's site has 4 cation neighbours in A and 4 in B", "method": "Plane-wave PAW DFT at 0 K, with no applied field and no zero-point energy, in our DFT code, whose builds are named with the runs below. The main method is r²SCAN+rVV10, on whose forces the structures were relaxed. The periodic cell has 192 sites and two walls, and is 42 Å long. Its vectors are held at the clean cell's, midway through a step. The defect repeats every 7.1 Å along the wall, one to 51 Å², and every energy is for that area. A uniform background balances its charge, with no correction. Its images make a charged sheet, whose field can attract a wall that is more polarisable than a domain. One wall was put at 6 places, 2.6 Å apart. At each, the defect began on its own site, wherever the switching had carried that, and its diffusion wasn't searched. Deep in a domain the defect lies 10.5 Å or more from either wall. Each time DFT relaxed it, the learned potential PET-MAD then relaxed 11 shaken copies, and DFT tried the lowest other forms that it found, and those from the wall's other places, if any. PET-MAD also relaxed up to 12 starts each time with one nearby oxygen moved by about 1 Å. DFT tried up to three low forms from those, and any like forms from the other places, short of a hop, which lowered none of the structures. A wall's stated distance leaves out any slide or lean of under a fifth of a step. At its lowest place, the host's moves and any empty site count from a clean cell whose wall lies only about there, which can shift them by 0.1 Å or more. A climbing elastic band joins each place to the next. It began on the clean wall's path, and on another too where PET-MAD found a lower one from other orders of the moving rows. The values in r²SCAN, PBEsol, LDA and HSE06 are single points on the main method's structures, stretched to each one's own lattice, which tend to agree better than separate relaxations would. Our DFT code's energies are on a shifted 2×2×1 k-mesh, at a cutoff of 540 eV (510 in HSE06). Its search for lower electronic states was on for each of those points, which were closed shells, without spin.", "numerical_checks": "For 55 cases in AlN, GaN and ZnO, a cell of 1.5 or 2 times the area, with longer columns, changed 54 bindings by 0.012 eV on average (7% of their mean size, and 0.15 eV at most, though some under 0.04 eV rose by half or more), and one by 0.22 eV, or 46% (GaN's N vacancy with a charge of +3, which took another form in the wider cell). But the barrier through the defect, less the clean wall's, fell in 46 of the 47 that have one, on average by about 100% of its mean size, and in nine enough to change its sign. For three defects in PbTiO₃, at 2.25 times the area, those two changes were 27% and 87%. For six at HfO₂'s Pbca wall, at twice the area, they were 7% and 104%, and for a charged vacancy the second changed sign. At another of HfO₂'s (010) walls three bindings fell by 8 to 38%, most for a charged vacancy that had held the wall partway through a step. So barriers, and such bindings, hold only for the cell that is named. Other walls of fluorites, and the niobates, hadn't been compared so. In 16 cases VASP's bindings on the same structures differed by 4% on average. Three times as many shaken copies changed none of 15 defects in AlN, HfO₂ and PbTiO₃ by over 1 meV, but shakes can miss a lower form altogether. Only fluorites can have had such starts, and the method says if they did. ", "series": ["The 180° wall on (100), with the tetragonal pattern kept and the polar layers in register, moving so that each oxygen stays within its own tetrahedron of cations, in Hf₀.₅Zr₀.₅O₂ (ordered, in planes that alternate along c), on its own relaxed lattice, with a defect at (0.25, 0.25, 0.25) of the non-polar parent's cell, in a supercell of 192 sites, changing the defect", "The 180° wall on (100), with the tetragonal pattern kept and the polar layers in register, moving so that each oxygen stays within its own tetrahedron of cations, with a proton bound to O, with a charge of +1, at (0.25, 0.25, 0.25) of the non-polar parent's cell, in a supercell of 192 sites, changing the crystal"], "lab_check": "No measured wall energy, barrier or binding energy was found for HfO₂ or ZrO₂, so these values are unchecked. Of the first twelve 180° walls calculated in Hf₀.₅Zr₀.₅O₂, the main method's lowest is the one that is locally Pbca, which is the one that has been imaged (PMC8814215). That is a weak test, since earlier calculations agree. A preprint's line scans find more La at two of HfO₂'s walls than in the domains (arXiv:2603.15041), and our mark, set beforehand, was that La paired with a vacancy binds by over 0.05 eV at more than half of the walls. It does so at four of the six that were calculated, one of them by only 0.07 eV, and the other two give no binding, since the vacancy hops. That too is weak, as it tests only a sign, and our rule for telling a hop was settled after those runs.", "doubts": ["A free wall's step shifts one domain by 0.6 Å against the other. The fixed cell hinders that, which favours places midway through a step.", "Some of these results are doubtful; see the notes after them."], "frame": "The wall lies in the xy plane, with the domain A above it and B below, and a step moves it upwards, so that B grows. From the non-polar parent, A's cations are shifted against its anions towards +x, and B's towards −x, and at a 90° wall both towards +z as well. A row is a line of atoms along x.", "clean_wall's_barrier_eV": {"r²SCAN+rVV10": 0.281, "r²SCAN": 0.292, "PBEsol": 0.294, "LDA": 0.293, "HSE06": 0.297}, "barrier_of_the_step_through_the_defect_upwards_and_downwards_eV": {"r²SCAN+rVV10": [0.34, 0.281], "r²SCAN": [0.368, 0.273], "PBEsol": [0.345, 0.293], "LDA": [0.319, 0.311], "HSE06": [0.38, 0.266]}, "agreement": "The methods agree on the sign of the barrier of the step through the defect, as the mean of its two directions, less the clean wall's, and span 27% of the largest value.", "as_the_wall_passes": {"states": ["defect deep in A, after a hop", "wall 5.3 Å below the proton's anion, after a hop", "top of band 1", "wall 2.6 Å below the proton's anion", "top of band 2, after a hop", "wall 0.0 Å below the proton's anion", "top of band 3", "wall 2.6 Å above the proton's anion", "top of band 4", "wall 5.2 Å above the proton's anion", "top of band 5, after a hop", "wall 7.9 Å above the proton's anion, after a hop", "defect deep in B, after a hop"], "energies_eV": {"r²SCAN+rVV10": [0.0, 0.0, 0.916, 0.784, 1.653, 0.445, 0.785, 0.504, 0.708, 0.508, 0.513, 0.033, 0.077], "r²SCAN": [0.0, -0.006, 0.914, 0.767, 1.597, 0.407, 0.775, 0.501, 0.716, 0.502, 0.509, 0.033, 0.076], "PBEsol": [0.0, 0.007, 0.888, 0.758, 1.495, 0.378, 0.723, 0.43, 0.649, 0.425, 0.416, 0.024, 0.06], "LDA": [0.0, 0.015, 0.906, 0.787, 1.534, 0.396, 0.715, 0.404, 0.62, 0.399, 0.385, 0.024, 0.062], "HSE06": [0.0, 0.003, 0.924, 0.778, 1.593, 0.41, 0.79, 0.524, 0.735, 0.521, 0.532, 0.025, 0.059]}}, "in_r²SCAN+rVV10": {"clean_wall_energy_mJ_per_m2": 250, "single_domain": {"lattice_Å": {"a": 5.251, "b": 5.039, "c": 5.063}, "change_of_polarisation_as_the_wall_passes_by_Berry_phases_µC_per_cm2": 107.8}, "deep_in_A": {"note": "The defect has left its named site here."}, "deep_in_B": {"note": "The defect has left its named site here."}, "at_the_lowest_of_the_wall's_places": {"note": "The defect has left its named site here."}}, "from_the_last_filled_level_to_the_first_empty_one_on_the_k-mesh_deep_in_A_deep_in_B_and_at_the_lowest_place_eV": {"about": "The charged sheet bends the bands across this cell, which can narrow these by 1 eV or more, and in a squat cell its images can widen them. So they're neither the crystal's gap nor a lone defect's level.", "r²SCAN+rVV10": [4.05, 3.95, 4.05], "HSE06": [5.09, 5.0, 5.12], "with_the_walls_and_no_defect": {"r²SCAN+rVV10": 4.38, "HSE06": 5.51}}, "structure_in_r²SCAN+rVV10": {"about": "The atoms within 3.9 Å of the defect at the lowest of the wall's places, in Å from it. It has hopped there, and a vacancy's centre is still its old site.", "atoms": ["H 0.000 0.000 0.000", "O 0.353 -0.563 -0.713", "O 0.966 1.332 1.108", "O 0.413 -1.318 1.823", "Zr 2.346 0.420 -0.225", "O -1.527 1.345 1.327", "Hf -0.286 -2.419 0.172", "O 0.952 1.752 -1.515", "O -2.085 -1.331 0.636", "O -1.561 1.771 -1.280", "Hf -0.393 0.515 -2.631", "Hf -0.290 2.774 0.089", "Hf -0.282 0.368 2.767", "Zr -2.813 0.362 -0.238", "O -2.006 -0.624 -1.938", "O 2.956 -1.319 0.633", "O 0.806 -0.858 -3.441", "O 0.941 -3.199 -1.462", "O 3.053 -0.627 -1.909", "O -1.551 -3.248 -1.270"]}, "notes_on_the_results": {"doubts": ["In 6 of the 13 states, which are marked below, the proton has left the named anion, or the proton is hopping between two oxygens. Their energies include that hop, so no binding, barrier or difference between the domains is given that would rest on them.", "The clean barrier in this cell is 11% below that of the same wall in its narrowest cell, for equal areas.", "Band 2 has more humps than its images resolve, so a lower form or path may have been missed."]}, "run_times": ["r²SCAN+rVV10 relaxation of the unit cell in our DFT code, with starts or steps proposed by the learned potential PET-MAD, and its Berry phases (12 atoms): 55 s on 8 vCPUs (AMD EPYC).", "r²SCAN+rVV10 relaxations and elastic bands of a clean wall in our DFT code, with starts or steps proposed by the learned potential PET-MAD and a rough term for long-range fields (96 atoms): 2,003 s on 16 vCPUs (AMD EPYC).", "r²SCAN+rVV10 single points in our DFT code, with a search for lower electronic states, 3 runs (96 to 193 atoms): 882 to 3,276 s each on 16 vCPUs (AMD EPYC, Intel Xeon).", "r²SCAN+rVV10 relaxations and elastic bands of the clean wall in the defect's cell, in our DFT code, with starts or steps proposed by the learned potential PET-MAD (192 atoms): 2,505 s on 32 vCPUs (AMD EPYC).", "r²SCAN+rVV10 relaxations of the defect with the wall at one place, in our DFT code, with starts or steps proposed by the learned potential PET-MAD, 8 runs (193 atoms): 475 to 1,134 s each on 16 vCPUs (AMD EPYC, Intel Xeon).", "r²SCAN+rVV10 relaxations in our DFT code, where the defect's forms at the wall's places differed, from each other's (193 atoms): 1,542 s on 16 vCPUs (Intel Xeon).", "a search by the learned potential PET-MAD for forms of the defect with one anion moved far, and r²SCAN+rVV10 relaxations in our DFT code of any low ones, 8 runs (193 atoms): 111 to 311 s each on 16 vCPUs (AMD EPYC, Intel Xeon).", "r²SCAN+rVV10 elastic bands of one step of the wall, in our DFT code, with starts or steps proposed by the learned potential PET-MAD, 5 runs (193 atoms): 1,869 to 8,478 s each on 16 vCPUs (AMD EPYC, Intel Xeon).", "r²SCAN relaxation of the unit cell in our DFT code, with starts or steps proposed by the learned potential PET-MAD, and its Berry phases (12 atoms): 61 s on 8 vCPUs (AMD EPYC).", "r²SCAN single points in our DFT code, with a search for lower electronic states, 2 runs (192 to 193 atoms): 1,176 to 2,188 s each on 16 vCPUs (AMD EPYC).", "PBEsol relaxation of the unit cell in our DFT code, with starts or steps proposed by the learned potential PET-MAD, and its Berry phases (12 atoms): 62 s on 8 vCPUs (AMD EPYC).", "PBEsol single points in our DFT code, with a search for lower electronic states, 2 runs (192 to 193 atoms): 437 to 954 s each on 16 vCPUs (Intel Xeon).", "LDA relaxation of the unit cell in our DFT code, with starts or steps proposed by the learned potential PET-MAD, and its Berry phases (12 atoms): 55 s on 8 vCPUs (AMD EPYC).", "LDA single points in our DFT code, with a search for lower electronic states, 2 runs (192 to 193 atoms): 300 to 845 s each on 16 vCPUs (AMD EPYC, Intel Xeon).", "HSE06 relaxation of the unit cell in our DFT code, with starts or steps proposed by the learned potential PET-MAD (12 atoms): 60 s on 8 vCPUs (AMD EPYC).", "HSE06 single points in our DFT code, with a search for lower electronic states, 2 runs (192 to 193 atoms): 170 to 300 s each on one H100."]}